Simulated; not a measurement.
{"formula": "C19H14O2", "space_group": "P-1", "property": "band gap", "method": {"name": "HSE06, without phonons or spin–orbit coupling, but for the values that name the coupling", "program": "dft", "known_error": "In our tests on crystals of molecules or rare-gas atoms, HSE06's gap was 2 to 4.6 eV narrower than our G₀W₀'s and 3.8 narrower than one measured band gap, though 0.3 above one edge of absorption."}, "notes": ["HSE06's band edges were sought on its k-mesh, at points where the ground state's bands lie at or near their edges, and where its own levels pointed to a narrower gap. So a place that symmetry doesn't fix is usually taken from those bands, and is only rough.", "Coordinates of k are in the reciprocal axes of the conventional cell."], "structure": {"cell": {"a": 8.564, "b": 8.692, "c": 10.087, "alpha": 82.07, "beta": 72.11, "gamma": 66.39}, "sites": [["C", "2i", 0.023, 0.2528, 0.2929], ["C", "2i", 0.0551, 0.3825, 0.3303], ["C", "2i", 0.0683, 0.1446, 0.7804], ["C", "2i", 0.1093, 0.1462, 0.6361], ["C", "2i", 0.1612, 0.1229, 0.2109], ["C", "2i", 0.1769, 0.0176, 0.85], ["C", "2i", 0.2268, 0.3807, 0.2867], ["C", "2i", 0.2605, 0.0206, 0.5606], ["C", "2i", 0.291, 0.3978, 0.8361], ["C", "2i", 0.2979, 0.5428, 0.872], ["C", "2i", 0.3269, 0.8906, 0.7749], ["C", "2i", 0.3299, 0.1256, 0.1655], ["C", "2i", 0.3683, 0.8932, 0.6297], ["C", "2i", 0.3659, 0.2545, 0.2021], ["C", "2i", 0.4063, 0.5309, 0.2774], ["C", "2i", 0.4121, 0.6758, 0.3165], ["C", "2i", 0.4358, 0.2896, 0.7394], ["C", "2i", 0.4475, 0.7478, 0.8475], ["C", "2i", 0.4483, 0.5822, 0.8148], ["H", "2i", 0.0509, 0.7589, 0.1606], ["H", "2i", 0.0503, 0.5151, 0.6063], ["H", "2i", 0.024, 0.2441, 0.5825], ["H", "2i", 0.1098, 0.7477, 0.6721], ["H", "2i", 0.138, 0.0193, 0.1839], ["H", "2i", 0.1455, 0.0168, 0.9623], ["H", "2i", 0.1731, 0.3695, 0.8814], ["H", "2i", 0.1846, 0.6303, 0.9441], ["H", "2i", 0.2933, 0.0232, 0.4478], ["H", "2i", 0.2957, 0.7601, 0.3886], ["H", "2i", 0.4377, 0.0246, 0.1023], ["H", "2i", 0.43, 0.1771, 0.7098], ["H", "2i", 0.4599, 0.6982, 0.0391], ["H", "2i", 0.4857, 0.7953, 0.5703], ["O", "2i", 0.2496, 0.5086, 0.3345], ["O", "2i", 0.3757, 0.779, 0.9934]], "relaxed_in": "r²SCAN+rVV10", "starting_structure": "a measured one from the Crystallography Open Database"}, "values": {"band_gap_eV": 4.28, "gap_type": "indirect", "valence_top_at": "near k = (0.34, 0.33, −0.32)", "conduction_bottom_at": "zone-boundary point k = (0, 0, 0.5)", "least_direct_gap_eV": 4.37, "least_direct_gap_at": "near k = (0.09, 0.1, −0.45)", "band_gap_with_spin_orbit_eV": 4.28}, "ground_state": {"method": "r²SCAN+rVV10", "program": "dft", "energy_above_hull_meV_per_atom": 195, "band_gap_eV": 3.5, "magnetic_order": "none"}, "notes_on_the_results": {"notes": ["At their nearest, the two edges' k-points lie 0.29 Å⁻¹ apart.", "Spin–orbit coupling doesn't change the gap in r²SCAN on this structure, and so is taken not to change HSE06's.", "The remaining notes are on the crystal's structure and ground state.", "Its volume ends 7% smaller than in the measured structure from which it began. The calculation leaves out thermal and zero-point expansion."]}, "run_times": {"this_property": ["HSE06 single point with band energies (70 atoms, 12 k-points, bands at 8 k-points): 40 s on 32 vCPUs (Intel Xeon).", "r²SCAN single point, 2 runs (70 atoms): 7 s (18 k-points) and 18 s (75 k-points) on 16 vCPUs (AMD EPYC).", "r²SCAN single point with band energies, 3 runs (70 atoms, 18 k-points): from 13 s (bands at 22 k-points) to 16 s (bands at 66 k-points) on 16 vCPUs (AMD EPYC), summing to 42 s.", "r²SCAN+SOC single point with band energies (70 atoms, 18 k-points, with a search for the band edges over many further k-points): 22 s on 16 vCPUs (AMD EPYC).", "Together these used 45 vCPU-minutes.", "Of these, the runs added for a study of the band edges with spin–orbit coupling (methods run: r²SCAN, r²SCAN+SOC) used 24 vCPU-minutes.", "A calculation may also rest on runs that weren't added for it."]}}